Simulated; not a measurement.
{"conductor": "Rh (fcc)", "grain_boundary": "asymmetric 54.0° boundary (-2 -11 8)/(-4 -1 2) (Σ63)", "series": ["Asymmetric high-angle grain boundaries in Rh (fcc)", "The asymmetric 54.0° boundary (-2 -11 8)/(-4 -1 2) (Σ63) in cubic conductors"], "method_of_the_energies": "Plane-wave PAW DFT in our DFT code, at 0 K, without vibrations or spin–orbit coupling. The periodic cell has 221 atoms, and two boundaries about 16 Å apart, which an inversion makes alike. r²SCAN relaxed its atoms (to 0.015 eV/Å, on a coarser mesh, and without the program's test for saddles) and its third vector. The energies are single points on a mesh of 20 k-points in the whole zone, in a single layer along the normal, with a Gaussian smearing of 0.15 eV extrapolated to none, and with the search for lower electronic states on. Those in PBEsol and RPBE are on r²SCAN's structures, scaled evenly to each method's own bulk volume. The plane waves fade out smoothly around 450 eV in r²SCAN, 450 eV in PBEsol and 450 eV in RPBE. The boundary's energy is the excess over the perfect crystal, on the same k-points in the plane, so that much of their error cancels.", "method_of_the_resistance": "Landauer transmission at zero bias between two semi-infinite perfect crystals, from plane-wave PAW DFT in our DFT code, in r²SCAN, PBEsol and LAK (the meta-GGA of Lebeda, Aschebrock and Kümmel), all on one structure. The junction's potential comes from a slab of 328 atoms, with about 15 Å or more of each crystal, k-points that span 38 Å or more, a Gaussian smearing of 0.1 eV and no search for lower electronic states. Each crystal's potential comes from a bulk run of its own. The plane waves fade out smoothly around 450 eV in r²SCAN, 360 eV in PBEsol and 570 eV in LAK. The conductance per area, G, is averaged over the electrons' energies at 300 K, with the atoms at rest, and is summed over 58 inequivalent k-points in r²SCAN, on a fixed mesh of 14×8. With G₁ and G₂ the perfect crystals' ballistic conductances, the specific resistance is 1/G − (1/G₁ + 1/G₂)/2, a formula that takes the arriving electrons' directions to be randomised. 1 fΩ m² is 10⁻¹⁵ Ω m². The junction is one boundary of the periodic cell, cut midway to the next on each side, and not relaxed again. The program's second, refined self-consistent run was left out.", "structure_found_by": "Learned potentials only proposed the structures. 2 independent searches, and one more from their best, made 2,597 trials on the learned NEP89 and PET-MAD-XS, many with annealing, that varied the grains' slide and the boundary's number of atoms. The learned PET-MAD ranked the best. r²SCAN relaxed 5 candidates, and this is the lowest that ended soundly, as the relaxation's mesh ranked them. No larger repeat was tried, and the search kept the boundary to a layer about 10 Å thick.", "tests": "These tests began from our usual meshes, which have a single layer of k-points along the normal. We tested one randomly drawn high-angle boundary in each of nine conductors, in r²SCAN. Grains about 1.7 times as thick changed the energy by at most 3%. Outside MoSi2, they changed the resistance by 4% in Cu and by under 2% in the rest. In six, 18 Å of each crystal in place of 11, and a finer sum over k-points, each changed the resistance by under 1%. MoSi2's changed by 7% with a longer slab and by 2% with a finer sum. Searches twice as long, from other seeds, changed the energy by at most 1.9% for eight boundaries in elemental metals and eight in compounds, but two of their resistances by 5 and 9%. For one boundary each in CoAl, RhAl, IrAl, NiSi and NiSi2, 22 Å of each crystal in place of 15 changed the resistance by at most 0.4%, though a crystal's potential had strayed by up to 0.5 eV. On 15 ordered grain boundaries in 11 conductors, 25 Å of each crystal in the slab changed the resistance by at most 0.5%. As a second code, SIESTA with TBtrans repeated 21 of our smaller general boundaries and faults in PBEsol, on the same structures and by the same formula. Of those, 9 had guests, and all were drawn at random. Our DFT code's whole resistance differed from SIESTA's by a median 0.9%, and by at most 19%.", "lab_check": "This method missed its lab check. As a share of what measured polycrystals show for each boundary crossed, which is itself uncertain by up to twofold, the median resistance of three to five clean general boundaries was about 110% in Al, 30% in Cu and 30% in Ni. Against less certain measurements it was about 110% in Ag, 50% in Au and 90% in Mo. In Zn the search gave too few boundaries to compare. Earlier studies by this method missed too, as real boundaries in bulk metals resisted more than the calculated ones. These energies haven't been compared with measurements.", "geometry": {"chosen": "At random, from the boundaries with unlike planes on the two sides that fit a small periodic cell, are turned by over 15° and lie over 10° from a symmetric one, leaving out those near Σ3 to Σ11. It stands for a general boundary, but isn't a draw from a real film's.", "lower grain": {"plane": "(-2 -11 8)", "along_x": "[-1 -2 -3]"}, "upper grain": {"plane": "(-4 -1 2)", "along_x": "[-1 -2 -3]"}, "disorientation_deg": 54.0, "that_smallest_equivalent_rotation's_axis_from_the_boundary's_normal_deg": 26, "sigma": 63, "largest_strain_of_either_grain_in_the_plane_percent": 0.0, "r²SCAN_lattice_constants_A": [3.801, 3.801, 3.801]}, "doubts": ["Some of these results are doubtful; see the notes after them."], "energy_J_m2": {"r²SCAN": 1.62, "PBEsol": 1.78, "RPBE": 1.45}, "resistance": {"r²SCAN": {"specific_resistance_fOhm_m2": 0.45, "conductance_per_fOhm_m2": 1.139, "perfect_crystal's_ballistic_conductance_per_fOhm_m2": {"lower grain": 2.32, "upper grain": 2.35}, "percent_of_channels_reflected": {"lower grain": 50.9, "upper grain": 51.5}, "percent_that_must_reflect_for_want_of_a_channel_at_the_same_wavevector_of_this_cell": {"lower grain": 2.0, "upper grain": 3.0}, "change_in_the_resistance_on_every_other_k_point_percent": 0.3}, "PBEsol": {"specific_resistance_fOhm_m2": 0.459, "conductance_per_fOhm_m2": 1.124, "perfect_crystal's_ballistic_conductance_per_fOhm_m2": {"lower grain": 2.31, "upper grain": 2.33}, "percent_of_channels_reflected": {"lower grain": 51.3, "upper grain": 51.9}, "percent_that_must_reflect_for_want_of_a_channel_at_the_same_wavevector_of_this_cell": {"lower grain": 2.0, "upper grain": 3.0}, "change_in_the_resistance_on_every_other_k_point_percent": 0.5}, "LAK": {"specific_resistance_fOhm_m2": 0.437, "conductance_per_fOhm_m2": 1.16, "perfect_crystal's_ballistic_conductance_per_fOhm_m2": {"lower grain": 2.34, "upper grain": 2.37}, "percent_of_channels_reflected": {"lower grain": 50.4, "upper grain": 51.0}, "percent_that_must_reflect_for_want_of_a_channel_at_the_same_wavevector_of_this_cell": {"lower grain": 2.0, "upper grain": 3.0}, "change_in_the_resistance_on_every_other_k_point_percent": -0.2}}, "its_range_across_methods_as_percent_of_their_mean": 5.0, "resistivity_that_one_such_boundary_across_a_line_every_10_nm_would_add_uOhm_cm": {"r²SCAN": 4.5, "PBEsol": 4.59, "LAK": 4.37}, "resistance_over_that_of_a_wall_that_scatters_every_electron_at_random": {"r²SCAN": 1.0, "PBEsol": 1.1, "LAK": 1.0}, "copper_by_the_same_methods": {"of": "the same boundary", "specific_resistance_fOhm_m2": {"r²SCAN": 0.191, "PBEsol": 0.19, "LAK": 0.199}, "this_one's_over_that": {"r²SCAN": 2.4, "PBEsol": 2.4, "LAK": 2.2}}, "another_form_of_this_boundary": {"about": "In r²SCAN, the next form, as the relaxation's mesh ranked them.", "energy_J_m2": 1.63, "specific_resistance_fOhm_m2": 0.419}, "the_boundary": {"about": "In r²SCAN, against the perfect crystal with as many atoms. An atom is disturbed if its dozen or so nearest neighbours lie, as a root mean square, over 0.27 Å from their places on either side.", "repeat's_area_A2": 99.3, "excess_volume_A3_per_A2": 0.28, "disturbed_atoms_per_nm2": 39.3, "thickness_of_their_layer_A": 7.6, "change_in_pairs_within_3.24_A_per_nm2": {"Rh–Rh": -19.1}, "shortest_distances_A": {"Rh–Rh": {"here": 2.41, "in_the_bulk": 2.69}}, "roomiest_hole's_distance_to_its_atoms_A": {"here": 2.08, "in_the_bulk": 1.9}}, "structure": {"repeat_in_the_plane_A": [[7.1103, 0.0, 0.0], [0.0, 13.9644, 0.0]], "lower_crystal": {"fills_the_heights_below_A": -0.069, "vectors_A": [[-7.1103, 0.0, 0.0], [0.0, -13.9644, 0.0], [-1.5236, -4.3962, 0.1382]], "atoms_A": [["Rh", 3.555, 0.0, 0.0]]}, "atoms_between_A": [["Rh", 3.555, 0.0, 0.0], ["Rh", 2.027, 9.567, 0.129], ["Rh", 0.513, 5.175, 0.275], ["Rh", 6.096, 0.78, 0.41], ["Rh", 4.567, 10.341, 0.539], ["Rh", 3.045, 5.95, 0.704], ["Rh", 1.528, 1.554, 0.815], ["Rh", -0.004, 11.117, 0.964], ["Rh", 5.588, 6.717, 1.11], ["Rh", 4.064, 2.331, 1.263], ["Rh", 2.538, 11.896, 1.375], ["Rh", 1.017, 7.5, 1.52], ["Rh", 6.605, 3.106, 1.662], ["Rh", 5.074, 12.673, 1.793], ["Rh", 3.556, 8.272, 1.91], ["Rh", 2.046, 3.872, 2.086], ["Rh", 0.506, 13.454, 2.2], ["Rh", 6.087, 9.046, 2.351], ["Rh", 4.576, 4.648, 2.512], ["Rh", 3.051, 0.264, 2.628], ["Rh", 1.515, 9.833, 2.753], ["Rh", 0.007, 5.432, 2.895], ["Rh", 5.583, 1.038, 3.05], ["Rh", 4.063, 10.597, 3.159], ["Rh", 2.537, 6.191, 3.328], ["Rh", 1.028, 1.802, 3.427], ["Rh", 6.604, 11.39, 3.583], ["Rh", 5.077, 6.973, 3.742], ["Rh", 3.563, 2.578, 3.92], ["Rh", 2.024, 12.176, 4.002], ["Rh", 0.508, 7.757, 4.139], ["Rh", 6.096, 3.363, 4.283], ["Rh", 4.569, 12.933, 4.414], ["Rh", 3.04, 8.51, 4.508], ["Rh", 1.532, 4.128, 4.705], ["Rh", 0.0, 13.729, 4.833], ["Rh", 5.581, 9.33, 4.967], ["Rh", 4.052, 4.903, 5.16], ["Rh", 2.526, 0.521, 5.3], ["Rh", 1.006, 10.105, 5.363], ["Rh", 6.61, 5.679, 5.511], ["Rh", 5.085, 1.263, 5.725], ["Rh", 3.546, 10.837, 5.753], ["Rh", 0.545, 2.097, 5.951], ["Rh", 2.011, 6.425, 5.985], ["Rh", 6.07, 11.69, 6.188], ["Rh", 4.553, 7.264, 6.337], ["Rh", 3.024, 2.799, 6.628], ["Rh", 1.459, 12.471, 6.632], ["Rh", 0.021, 8.064, 6.729], ["Rh", 5.536, 3.58, 6.95], ["Rh", 4.018, 13.111, 7.005], ["Rh", 2.541, 8.761, 7.055], ["Rh", 1.036, 4.319, 7.384], ["Rh", 5.074, 9.646, 7.61], ["Rh", 3.547, 5.215, 7.776], ["Rh", 0.441, 10.485, 7.995], ["Rh", 6.111, 6.105, 8.013], ["Rh", 6.957, 1.613, 8.202], ["Rh", 3.0, 11.002, 8.296], ["Rh", 4.442, 1.276, 8.331], ["Rh", 6.459, 13.061, 8.387], ["Rh", 1.991, 0.337, 8.469], ["Rh", 1.51, 6.461, 8.886], ["Rh", 4.119, 7.549, 9.001], ["Rh", 6.617, 8.447, 9.306], ["Rh", 6.419, 4.051, 9.349], ["Rh", 2.045, 8.869, 9.505], ["Rh", 3.991, 12.917, 9.584], ["Rh", 3.832, 3.466, 9.586], ["Rh", 1.384, 2.687, 9.907], ["Rh", 1.27, 12.062, 9.952], ["Rh", 5.873, 11.097, 10.155], ["Rh", 5.781, 1.853, 10.496], ["Rh", 5.858, 6.395, 10.548], ["Rh", 3.293, 5.783, 10.77], ["Rh", 3.298, 1.129, 10.8], ["Rh", 3.371, 10.548, 10.832], ["Rh", 0.76, 0.357, 11.129], ["Rh", 0.854, 5.044, 11.139], ["Rh", 0.674, 9.746, 11.324], ["Rh", 5.285, 8.844, 11.547], ["Rh", 5.374, 13.496, 11.631], ["Rh", 5.315, 4.171, 11.702], ["Rh", 2.774, 8.125, 11.969], ["Rh", 2.803, 3.447, 12.042], ["Rh", 2.807, 12.788, 12.042], ["Rh", 0.283, 2.683, 12.427], ["Rh", 0.271, 12.032, 12.44], ["Rh", 0.252, 7.34, 12.446], ["Rh", 4.856, 11.191, 12.853], ["Rh", 4.786, 6.548, 12.889], ["Rh", 4.82, 1.867, 12.919], ["Rh", 2.283, 5.802, 13.255], ["Rh", 2.299, 10.469, 13.282], ["Rh", 2.287, 1.124, 13.288], ["Rh", 6.874, 0.359, 13.675], ["Rh", 6.859, 5.016, 13.691], ["Rh", 6.85, 9.668, 13.727], ["Rh", 4.316, 8.88, 14.091], ["Rh", 4.329, 13.521, 14.109], ["Rh", 4.306, 4.231, 14.154], ["Rh", 1.785, 8.121, 14.475], ["Rh", 1.787, 3.471, 14.519], ["Rh", 1.779, 12.776, 14.539], ["Rh", 6.378, 2.69, 14.923], ["Rh", 6.341, 7.334, 14.934], ["Rh", 6.352, 11.996, 14.947], ["Rh", 3.825, 11.207, 15.343], ["Rh", 3.81, 1.906, 15.362], ["Rh", 3.805, 6.558, 15.373]], "upper_crystal": {"fills_the_heights_above_A": 15.557, "vectors_A": [[0.0, -4.6548, 0.0], [7.1103, 0.0, 0.0], [-2.5394, -0.7758, 0.4147]], "atoms_A": [["Rh", 1.278, 5.786, 15.765]]}}, "notes_on_the_results": {"doubts": ["In r²SCAN another form, within 0.01 J/m² of this one, resists 7% less."]}, "run_times": ["r²SCAN relaxation of the bulk, in our DFT code (1 atoms): 8 s on 16 vCPUs (AMD EPYC).", "search for the boundary's low forms, on the learned potentials NEP89, PET-MAD-XS and PET-MAD, 3 runs: 1,940 to 1,974 s each on 32 vCPUs (Intel Xeon).", "r²SCAN relaxation of a form of the boundary, in our DFT code, 5 runs (214 to 221 atoms): 14 to 19 s each on one H100.", "r²SCAN single points of the grains' perfect crystals, in our DFT code, 2 runs (1 atoms): 8 to 21 s each on one H100.", "r²SCAN single point of the bicrystal, in our DFT code, 2 runs (214 to 221 atoms): 102 to 127 s each on one H100.", "PBEsol relaxation of the bulk, in our DFT code (1 atoms): 6 s on 16 vCPUs (AMD EPYC).", "PBEsol single point of the bicrystal, in our DFT code (221 atoms): 2,203 s on 32 vCPUs (Intel Xeon).", "PBEsol single points of the grains' perfect crystals, in our DFT code (1 atoms): 38 s on 16 vCPUs (AMD EPYC 9755).", "RPBE relaxation of the bulk, in our DFT code (1 atoms): 6 s on 16 vCPUs (AMD EPYC).", "RPBE single point of the bicrystal, in our DFT code (221 atoms): 1,423 s on 32 vCPUs (AMD EPYC).", "RPBE single points of the grains' perfect crystals, in our DFT code (1 atoms): 52 s on 16 vCPUs (Intel Xeon).", "r²SCAN transmission in our DFT code, 2 runs (324 to 328 atoms): 283 to 310 s each on one H100.", "PBEsol transmission in our DFT code (328 atoms): 270 s on one H100.", "LAK transmission in our DFT code (328 atoms): 390 s on one H100."]}